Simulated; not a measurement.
{"formula": "SrFeCoGe2", "space_group": "I-4m2", "property": "magnetic ground state among collinear orders", "method": {"name": "r²SCAN", "program": "dft", "known_error": "On metals of V to Ni other than oxides and halides in our tests, it told rightly whether a magnet has a net moment or is an antiferromagnet in 82 of 96, made strong magnets' net moments 14% too large on average, and gave moments to 13 of 22 that have no magnetic order. Its competing phases and elements may have used any of our builds. Put on one zero, their energies agreed within 0.13 meV per atom in nine of ten, but about one magnetic run in fifty ended in another state."}, "notes": ["The moments are spins alone, and a site's is that within a sphere whose radius is about 0.4 of its atom's shortest bond.", "r²SCAN puts the magnetic metals Cr, Fe and Co too low in energy beside many of their compounds, so one that has been made can seem unstable, most of all where that element is among its competing phases.", "Plain r²SCAN's moments in the antiferromagnetic metals that we tested were about right where the measured ones are large, but 1 to 2 μB too high where those are about 2 μB or less. Plain r²SCAN also gives moments, small or large, to many metals that have no magnetic order."], "caution": "Some of these results are doubtful; see the notes after them.", "values": {"magnetic_order": "antiferromagnetic", "kind_of_order_is_decided_in_this_method": true, "net_moment_μB_per_formula_unit": 0.0, "site_moments_μB": {"Fe": [2.56, -2.56], "Co": [1.34, -1.34]}, "list_of_orders": [{"order": "the ground state's order (spins opposed in half of the Co–Fe pairs at 2.94 Å, all of the Fe–Fe pairs at 4.15 Å, all of the Co–Co pairs at 4.15 Å and none of the Co–Fe pairs at 5.32 Å)", "energy_meV_per_magnetic_atom": -1.6}, {"order": "Co opposed to Fe (spins opposed in all of the Co–Fe pairs at 2.94 Å, none of the Fe–Fe pairs at 4.15 Å, none of the Co–Co pairs at 4.15 Å and all of the Co–Fe pairs at 5.32 Å)", "energy_meV_per_magnetic_atom": 0}, {"order": "spins opposed in all of the Co–Fe pairs at 2.94 Å, none of the Fe–Fe pairs at 4.15 Å, none of the Co–Co pairs at 4.15 Å and none of the Co–Fe pairs at 5.32 Å", "energy_meV_per_magnetic_atom": 6.4}]}, "structure": {"cell": {"a": 4.163, "c": 10.591}, "sites": [["Sr", "2a", 0, 0, 0], ["Fe", "2c", 0, 0.5, 0.25], ["Co", "2d", 0, 0.5, 0.75], ["Ge", "4e", 0, 0, 0.3622]], "relaxed_in": "r²SCAN", "starting_structure": "a calculated one from the Alexandria database"}, "ground_state": {"method": "r²SCAN", "program": "dft", "energy_above_hull_meV_per_atom": 142}, "notes_on_the_results": {"notes": ["By their coarse meshes of k-points, the list's energies can be several meV off.", "Spins are opposed in half of the Co–Fe pairs at 2.94 Å and in all of the Co–Co pairs at 4.16 Å. The spins form alternating (110) layers, 2.9 Å apart.", "This is the lowest state found from 15 collinear starts. The list's distances and energies, per Fe or Co atom, are from rougher runs with fewer k-points, on the structure relaxed from parallel spins. With the two compared states relaxed and with the full k-points, this state lies 7.8 meV per Fe or Co atom below the state that parallel spins led to. Some spins of a parallel start turned over by themselves, so there is no relaxed parallel state to compare with. The list leaves out further states, from +8.6 up.", "In its magnetic order, a distortion strains the crystal by up to 0.7%, which is averaged out in the structure that is given."]}}